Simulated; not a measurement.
{"series": "infrared bands: on α-cristobalite SiO₂(101) with 4.9 single silanols per nm²: first HfCl₄ binds at O–H and loses Cl as HCl; then H₂O replaces the grafted group's Cl with OH, releasing HCl (three times); and in this step HfL₄ binds at the grafted group's O–H and loses L as HL", "what_changes": "the ligand L", "about": "These values are gathered from the members' own records, and the series may have further members that aren't given here. A pair of members is compared in the methods that have both. The methods disagree on it if two put it in opposite orders, each by more than any stated margin, and it's otherwise too close to tell if one is within that margin. Signs are counted likewise. A percentage is null where the mean size is within the margin. Agreement between methods doesn't show that they're right.", "quantities": [{"quantity": "the harmonic wavenumber of the mean O–H stretch of OH on M, after the step, in cm⁻¹", "methods_and_checks": ["Plane-wave PAW DFT on slabs in VASP 6.6.1, with each method's force constants at its own minimum, for the atoms around the named group alone. In the quantity's name, M stands for an added group's central atom, A for one of the face's own atoms other than C, N, O or a chalcogen, and Hal for a halogen. A mean is over r²SCAN+rVV10's modes of that motion, by our code's assignment, whatever their phase or intensity, so neither it nor a highest mode need be where a member's band peaks. The other methods' modes are matched to those. Anharmonicity, which these values lack, lowers a stretch of H by about 4%, or more if it's hydrogen-bonded. Against 27 measured bands of groups on oxides and nitrides, mostly as powders or films, r²SCAN+rVV10's wavenumbers (with anharmonicity for stretches of H, and otherwise harmonic) are a median 1.5% off, or 27 cm⁻¹, with 11 too high. 25 are within 6%, and the worst is 9% off. Of 24 differences of 20 cm⁻¹ or more between like bands, 19 have the right sign, and their median error is 60%. 2 more measured bands couldn't be matched with a calculated one. 1 hadn't finished, and couldn't turn the verdict. That missed our marks, which were a median of 2.5%, nine in ten within 6%, four signs in five, and differences to 50%."], "members": [{"member": "Cl", "note": "Here it's the mean O–H stretch of OH on Hf. Its own record lists a doubt.", "r²SCAN+rVV10": 3860.0, "rev-vdW-DF2": 3736.0, "PBEsol": 3755.0}, {"member": "NMe₂", "note": "Here it's the mean O–H stretch of OH on Hf. Its own record lists a doubt.", "r²SCAN+rVV10": 3863.0, "rev-vdW-DF2": 3737.0}], "agreement": {"margin": 10.0, "all methods": {"on_each_member's_sign": {"agree": 2, "disagree": 0}, "on_each_pair's_order": {"agree": 0, "disagree": 0, "too_close_to_tell": 1}}, "rev-vdW-DF2 against r²SCAN+rVV10": {"on_each_member's_sign": {"agree": 2, "disagree": 0}, "on_each_pair's_order": {"agree": 0, "disagree": 0, "too_close_to_tell": 1}, "mean_difference": -125.0, "mean_absolute_difference_as_percent_of_the_mean_size": 3.2, "mean_absolute_difference_in_changes_between_members_as_percent_of_their_mean_size": null}}}, {"quantity": "the harmonic wavenumber of the mean O–H stretch of OH on two M, after the step, in cm⁻¹", "methods_and_checks": ["Plane-wave PAW DFT on slabs in VASP 6.6.1, with each method's force constants at its own minimum, for the atoms around the named group alone. In the quantity's name, M stands for an added group's central atom, A for one of the face's own atoms other than C, N, O or a chalcogen, and Hal for a halogen. A mean is over r²SCAN+rVV10's modes of that motion, by our code's assignment, whatever their phase or intensity, so neither it nor a highest mode need be where a member's band peaks. The other methods' modes are matched to those. Anharmonicity, which these values lack, lowers a stretch of H by about 4%, or more if it's hydrogen-bonded. Against 27 measured bands of groups on oxides and nitrides, mostly as powders or films, r²SCAN+rVV10's wavenumbers (with anharmonicity for stretches of H, and otherwise harmonic) are a median 1.5% off, or 27 cm⁻¹, with 11 too high. 25 are within 6%, and the worst is 9% off. Of 24 differences of 20 cm⁻¹ or more between like bands, 19 have the right sign, and their median error is 60%. 2 more measured bands couldn't be matched with a calculated one. 1 hadn't finished, and couldn't turn the verdict. That missed our marks, which were a median of 2.5%, nine in ten within 6%, four signs in five, and differences to 50%."], "members": [{"member": "Cl", "note": "Here it's the mean O–H stretch of OH on two Hf. Its own record lists a doubt.", "r²SCAN+rVV10": 3797.0, "rev-vdW-DF2": 3669.0, "PBEsol": 3687.0}, {"member": "NMe₂", "note": "Here it's the mean O–H stretch of OH on two Hf. Its own record lists a doubt.", "r²SCAN+rVV10": 3832.0, "rev-vdW-DF2": 3703.0}], "agreement": {"margin": 10.0, "all methods": {"on_each_member's_sign": {"agree": 2, "disagree": 0}, "on_each_pair's_order": {"agree": 1, "disagree": 0}}, "rev-vdW-DF2 against r²SCAN+rVV10": {"on_each_member's_sign": {"agree": 2, "disagree": 0}, "on_each_pair's_order": {"agree": 1, "disagree": 0}, "mean_difference": -128.0, "mean_absolute_difference_as_percent_of_the_mean_size": 3.4, "mean_absolute_difference_in_changes_between_members_as_percent_of_their_mean_size": 2.9}}}, {"quantity": "the harmonic wavenumber of the highest heavy-atom stretch of OH on A, after the step, in cm⁻¹", "methods_and_checks": ["Plane-wave PAW DFT on slabs in VASP 6.6.1, with each method's force constants at its own minimum, for the atoms around the named group alone. In the quantity's name, M stands for an added group's central atom, A for one of the face's own atoms other than C, N, O or a chalcogen, and Hal for a halogen. A mean is over r²SCAN+rVV10's modes of that motion, by our code's assignment, whatever their phase or intensity, so neither it nor a highest mode need be where a member's band peaks. The other methods' modes are matched to those. Anharmonicity, which these values lack, lowers a stretch of H by about 4%, or more if it's hydrogen-bonded. Against 27 measured bands of groups on oxides and nitrides, mostly as powders or films, r²SCAN+rVV10's wavenumbers (with anharmonicity for stretches of H, and otherwise harmonic) are a median 1.5% off, or 27 cm⁻¹, with 11 too high. 25 are within 6%, and the worst is 9% off. Of 24 differences of 20 cm⁻¹ or more between like bands, 19 have the right sign, and their median error is 60%. 2 more measured bands couldn't be matched with a calculated one. 1 hadn't finished, and couldn't turn the verdict. That missed our marks, which were a median of 2.5%, nine in ten within 6%, four signs in five, and differences to 50%."], "members": [{"member": "Cl", "note": "Here it's the highest heavy-atom stretch of OH on Si. Its own record lists a doubt.", "r²SCAN+rVV10": 997.0, "rev-vdW-DF2": 982.0, "PBEsol": 996.0}, {"member": "NMe₂", "note": "Here it's the highest heavy-atom stretch of OH on Si. Its own record lists a doubt.", "r²SCAN+rVV10": 995.0, "rev-vdW-DF2": 968.0}], "agreement": {"margin": 10.0, "all methods": {"on_each_member's_sign": {"agree": 2, "disagree": 0}, "on_each_pair's_order": {"agree": 0, "disagree": 0, "too_close_to_tell": 1}}, "rev-vdW-DF2 against r²SCAN+rVV10": {"on_each_member's_sign": {"agree": 2, "disagree": 0}, "on_each_pair's_order": {"agree": 0, "disagree": 0, "too_close_to_tell": 1}, "mean_difference": -21.0, "mean_absolute_difference_as_percent_of_the_mean_size": 2.1, "mean_absolute_difference_in_changes_between_members_as_percent_of_their_mean_size": null}}}, {"quantity": "the harmonic wavenumber of the highest heavy-atom stretch of OH on M, after the step, in cm⁻¹", "methods_and_checks": ["Plane-wave PAW DFT on slabs in VASP 6.6.1, with each method's force constants at its own minimum, for the atoms around the named group alone. In the quantity's name, M stands for an added group's central atom, A for one of the face's own atoms other than C, N, O or a chalcogen, and Hal for a halogen. A mean is over r²SCAN+rVV10's modes of that motion, by our code's assignment, whatever their phase or intensity, so neither it nor a highest mode need be where a member's band peaks. The other methods' modes are matched to those. Anharmonicity, which these values lack, lowers a stretch of H by about 4%, or more if it's hydrogen-bonded. Against 27 measured bands of groups on oxides and nitrides, mostly as powders or films, r²SCAN+rVV10's wavenumbers (with anharmonicity for stretches of H, and otherwise harmonic) are a median 1.5% off, or 27 cm⁻¹, with 11 too high. 25 are within 6%, and the worst is 9% off. Of 24 differences of 20 cm⁻¹ or more between like bands, 19 have the right sign, and their median error is 60%. 2 more measured bands couldn't be matched with a calculated one. 1 hadn't finished, and couldn't turn the verdict. That missed our marks, which were a median of 2.5%, nine in ten within 6%, four signs in five, and differences to 50%."], "members": [{"member": "Cl", "note": "Here it's the highest heavy-atom stretch of OH on Hf. Its own record lists a doubt.", "r²SCAN+rVV10": 643.0, "rev-vdW-DF2": 624.0, "PBEsol": 634.0}, {"member": "NMe₂", "note": "Here it's the highest heavy-atom stretch of OH on Hf. Its own record lists a doubt.", "r²SCAN+rVV10": 621.0, "rev-vdW-DF2": 608.0}], "agreement": {"margin": 10.0, "all methods": {"on_each_member's_sign": {"agree": 2, "disagree": 0}, "on_each_pair's_order": {"agree": 1, "disagree": 0}}, "rev-vdW-DF2 against r²SCAN+rVV10": {"on_each_member's_sign": {"agree": 2, "disagree": 0}, "on_each_pair's_order": {"agree": 1, "disagree": 0}, "mean_difference": -16.0, "mean_absolute_difference_as_percent_of_the_mean_size": 2.5, "mean_absolute_difference_in_changes_between_members_as_percent_of_their_mean_size": 27.3}}}]}